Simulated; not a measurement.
{"formula": "K2CO3", "space_group": "C2/c", "property": "point defect", "of": {"defect": "Ca on K's site", "site": ["K", "4a", 0, 0, 0]}, "method": {"name": "r²SCAN supercell at one k-point, searched from several starting structures in PBEsol, corrected for its size, and set against HSE06's band edges", "program": "VASP 6.6.1, with our DFT code for the band edges and the permittivity, and pydefect 0.10.1 for the correction"}, "notes": ["Charges from +1 to −1 were calculated, in a supercell of 60 atoms whose images lie 9.5 Å apart. There, at one mean-value k-point, away from Γ, VASP relaxed twelve defect structures with PBEsol, and then, with r²SCAN, the best at each charge that the defect held. A relaxation stops, often at its first step in the second functional, once it is predicted to gain under 4 meV more in the first or 8 meV in the second, and that gain is counted. One that runs out of steps may have up to 50 meV left. The size correction (after Kumagai and Oba) uses a static permittivity of 5.9 to 7.9 by axis. Of two sites it is on the one that is lowest at a charge of +1, by 0.43 eV in PBEsol. Its other charges were started only there, and on another site its levels may differ.", "The remaining notes are on the crystal's structure and ground state.", "The gap in r²SCAN is typically 20 to 30% too narrow, by our tests."], "caution": "Some of these results are doubtful; see the notes after them.", "values": {"host_band_gap_eV": 5.79, "stable_charges": [1, 0], "further_charges_may_be_stable": true, "transition_levels": [{"charges": "+1/0", "above_valence_band_eV": null, "below_conduction_band_eV": null}], "formation_energy_with_fermi_level_at_valence_band_top_eV": {"+1": -2.72, "0": null, "-1": 8.14}, "formation_energy_with_fermi_level_in_mid_gap_eV": 0.18, "growth_for_these_energies": {"favours_the_defect": "most", "chemical_potentials_from_elements_at_0_K_eV": {"Ca": -3.43, "K": -1.22}, "in_equilibrium_with": ["elemental C", "solid CaO from the Materials Project", "solid K₂Ca(CO₃)₂ from the Materials Project"]}, "unpaired_electrons": {"+1": 0, "0": 1}}, "structure": {"cell": {"a": 5.592, "b": 10.033, "c": 6.752, "beta": 100.83}, "sites": [["K", "4a", 0, 0, 0], ["K", "4e", 0, 0.3344, 0.25], ["C", "4e", 0, 0.6681, 0.25], ["O", "4e", 0, 0.7969, 0.25], ["O", "8f", 0.1719, 0.3959, 0.6872]], "relaxed_in": "r²SCAN", "starting_structure": "a calculated one from the Materials Project"}, "ground_state": {"method": "r²SCAN", "program": "our DFT code", "energy_above_hull_meV_per_atom": 0, "magnetic_order": "none"}, "notes_on_the_results": {"notes": ["Aligned by the mean electrostatic potential, HSE06's valence-band top lies 0.89 eV below r²SCAN's, and its conduction-band bottom 0.31 eV above r²SCAN's, whose gap is 4.60 eV with the supercell's settings. Unless it is said below, a deep level stays put while those edges move, so its depth changes by that edge's shift.", "It isn't known whether the defect can turn negative.", "At a charge of +1, it has 6 O at 2.34 to 2.42 Å, where K had 6 O at 2.63 to 2.73 Å. At a charge of 0 the defect has the localised electron. 34% of its orbital is on one C, with 51% in all on three O nearby. The C's 3 bonds to O, of 1.30 Å, lengthen by between 0.08 and 0.10 Å. The C moves 0.32 Å out of the plane of those three. Farther out, one K at 3.48 Å moves most, by 0.53 Å.", "The following capture's numbers are only for information, and aren't settled, since the energy of one of its two charges isn't. At a charge of 0 the defect can capture a hole from the valence-band top, which frees 4.11 eV. The atoms then move, by 4.4 amu^½ Å in mass-weighted distance, and give 2.50 eV to phonons, so the emission peaks at 1.61 eV. Of that relaxation, 0.46 eV is the correction for the cell's size, mostly for the ions' polarisation beyond it. The motion and its forces are only those within the cell. By the forces that set off that motion, the phonons' mean energy is 99 meV, and so the Huang–Rhys factor is 25. That makes the band 1.17 eV wide at half its height in the cold, and 1.20 eV at 300 K. The two states' parabolas cross 0.26 eV up, which is the classical barrier to capture without light. Any error in HSE06's gap passes into these energies.", "At a charge of 0 the electron is loosely trapped. In our tests such ones came out up to 1.1 eV deeper than in HSE06, so that charge's energy and levels aren't settled.", "These numbers aren't settled, and are only for information. With the Fermi level at the valence-band top, the formation energy came out at 1.39 eV at a charge of 0. A localised carrier's energy is from an orbital of the distorted cell without it, and moves with its band edge from r²SCAN to HSE06. Counted from the valence-band top, the runs put the level (+1/0) at 4.11 eV.", "O₂ is taken as no richer than at 1000 K and 1 bar, and all else is at 0 K. With the Fermi level less than 2.72 eV above the valence-band top its energy is below zero, so it would form until it had pushed the Fermi level back.", "Only the nearest neighbours are listed, so longer bonds may be left out. HSE06 often makes so wide a gap too narrow, by a few tenths of an eV or, in the widest, by over 2 eV, so levels may lie further from one edge or both than is given, and one just inside the true gap may be missed. The edges' error also passes into the formation energies of charged states, and of those with a shallow or localised carrier.", "Another form of this crystal is 2 meV per atom lower, so this one may be unstable to a distortion that this supercell can't hold."], "on_the_method": {"known_error": "Twenty donors' levels were 0.15 eV from measured ones on average, but the seven deeper than 0.1 eV were 0.4 off and the worst 1.4; formation energies were 0.5 eV off for Schottky and Frenkel pairs, nearly all in halides, and a like calculation of neutral oxygen vacancies was 0.8 eV off."}}, "run_times": {"this_property": ["Our DFT code, r²SCAN single point (12 atoms, 48 k-points): 5 s on 4 vCPUs (AMD EPYC).", "Our DFT code, HSE06 single point with band energies (12 atoms, 30 k-points, bands at 1 k-point): 27 s on 16 vCPUs (AMD EPYC).", "Our DFT code, r²SCAN single point with band energies (12 atoms, 108 k-points, bands at 4 k-points): 6 s on 4 vCPUs (AMD EPYC).", "Our DFT code, r²SCAN DFPT Γ-point phonons, permittivity and Born charges with their ground state (12 atoms, 48 k-points, further k-points of its own for the field's response): 20 s on 16 vCPUs (AMD EPYC).", "pydefect, finite-size charge corrections, 15 runs: 2 to 3 s each on 4 vCPUs (AMD EPYC), summing to 44 s.", "Its runs, timed or not, include those on the perfect crystal, and any on an element, but not those behind its hull of competing phases."]}}